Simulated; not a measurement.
{"formula": "Li3PrBi2", "space_group": "P-3m1", "property": "Seebeck coefficient against doping and temperature", "of": {"carriers": "holes"}, "method": {"name": "Boltzmann equation at a constant relaxation time, on r²SCAN's bands with spin–orbit coupling", "program": "VASP 6.6.1 and BoltzTraP2 26.3.1", "known_error": "In our tests on six undoped semimetals at 300 K, it had the wrong sign in four, and missed the measured coefficients by 9 to 177 μV/K. In later tests with our DFT code on ScAs and WSi₂, whose bands overlap by over 1 eV, it had the right signs, and missed their small coefficients by up to 7 μV/K. Our only test on a doped crystal whose bands overlap by over 0.1 eV in r²SCAN was Cu₃SbSe₄, which is really a semiconductor, and there it missed measured coefficients by up to 340 μV/K."}, "notes": ["The bands are VASP's, with its own PAW files, since our DFT code can't give spin–orbit coupling with the PAW files that we made to hold 4f in the core. So their gap without the coupling can differ from the ground state's.", "BoltzTraP2 interpolated the bands from 682 k-points that symmetry leaves distinct, and misses further points near the edges by about 1 meV.", "Each mass is that of one parabolic band with as many holes and the same conductivity or Seebeck coefficient. Those are of the holes alone, and count the undoped crystal's own among them.", "The values without an axis are for grains of all orientations side by side.", "While one sign of carrier conducts, the coefficient depends on how the relaxation time changes with energy, and not on its length. The second set of values has scattering in proportion to the density of states, which in doped crystals missed measurements by more, nearly always falling short, and sometimes had the wrong sign. Among undoped semimetals it had the measured sign in CoSi, NbP, NbAs, TaAs and ScAs, but on r²SCAN's bands not in Fe₂VAl.", "Doping only moves the Fermi level in the static crystal's bands, which is crude at 10²¹ per cm³. Phonon drag and polarons are left out, and whether the crystal can be so doped or so heated isn't calculated.", "The remaining notes are on the crystal's structure and ground state.", "Pr is calculated as trivalent, with its 4f electrons held in the core, so their moment and levels are left out. Its PAW file is pslibrary's, regenerated with an added f projector that was set by agreement with VASP.", "The ground state's values with spin–orbit coupling are our DFT code's without it, plus the changes that VASP finds in r²SCAN, since our DFT code can't add it with our PAW files that hold 4f electrons in the core."], "caution": "Some of these results are doubtful; see the notes after them.", "structure": {"cell": {"a": 4.703, "c": 7.523}, "sites": [["Li", "1a", 0, 0, 0], ["Li", "2d", "1/3", "2/3", 0.1453], ["Pr", "1b", 0, 0, 0.5], ["Bi", "2d", "1/3", "2/3", 0.7555]], "relaxed_in": "r²SCAN", "starting_structure": "a measured one from the Crystallography Open Database"}, "values": {"net_doping_per_cm3": [1e+18, 1e+19, 1e+20, 1e+21], "seebeck_coefficient_microvolt_per_K": {"300 K": [-13, -12, -8, 17], "600 K": [-21, -20, -11, 34], "900 K": [-23, -22, -10, 50]}, "seebeck_coefficient_with_scattering_by_density_of_states_microvolt_per_K": {"300 K": [21, 21, 25, 1], "600 K": [43, 43, 45, 1], "900 K": [50, 50, 49, 4]}, "seebeck_coefficient_by_axis_microvolt_per_K": {"a": {"300 K": [-20, -20, -14, 18], "600 K": [-36, -35, -23, 36], "900 K": [-43, -42, -27, 52]}, "c": {"300 K": [3, 3, 4, 14], "600 K": [13, 13, 15, 30], "900 K": [28, 28, 30, 47]}}, "conductivity_over_relaxation_time_1e18_per_ohm_m_s": {"300 K": [38, 38, 36, 76], "600 K": [40, 40, 39, 75], "900 K": [45, 44, 44, 75]}, "conductivity_over_relaxation_time_by_axis_1e18_per_ohm_m_s": {"a": {"300 K": [39, 39, 36, 78], "600 K": [42, 42, 40, 77], "900 K": [48, 47, 46, 77]}, "c": {"300 K": [36, 36, 37, 71], "600 K": [37, 37, 38, 71], "900 K": [38, 39, 40, 71]}}, "undoped_seebeck_coefficient_microvolt_per_K": {"300 K": -13, "600 K": -21, "900 K": -23}, "undoped_seebeck_coefficient_with_scattering_by_density_of_states_microvolt_per_K": {"300 K": 21, "600 K": 43, "900 K": 50}, "undoped_seebeck_coefficient_by_axis_microvolt_per_K": {"a": {"300 K": -20, "600 K": -36, "900 K": -43}, "c": {"300 K": 3, "600 K": 13, "900 K": 28}}, "undoped_conductivity_over_relaxation_time_1e18_per_ohm_m_s": {"300 K": 38, "600 K": 40, "900 K": 45}, "undoped_conductivity_over_relaxation_time_by_axis_1e18_per_ohm_m_s": {"a": {"300 K": 39, "600 K": 42, "900 K": 48}, "c": {"300 K": 36, "600 K": 37, "900 K": 38}}, "undoped_carriers_of_each_sign_per_cm3": {"300 K": 1.9e+20, "600 K": 2.2e+20, "900 K": 2.7e+20}, "fermi_level_below_the_valence_band_top_eV": {"300 K": [0.44, 0.45, 0.47, 0.85], "600 K": [0.46, 0.46, 0.49, 0.84], "900 K": [0.48, 0.48, 0.51, 0.83]}, "conductivity_mass_in_electron_masses": {"300 K": [0.25, 0.25, 0.26, 0.37], "600 K": [0.26, 0.26, 0.27, 0.38], "900 K": [0.28, 0.28, 0.29, 0.38]}, "seebeck_mass_in_electron_masses": {"300 K": [0.35, 0.35, 0.36, 0.55], "600 K": [0.36, 0.36, 0.38, 0.58], "900 K": [0.39, 0.39, 0.4, 0.6]}, "highest_power_factor_over_relaxation_time_1e10_W_per_m_K2_s": {"300 K": 2.2, "600 K": 8.8, "900 K": 19}, "doping_at_that_power_factor_per_cm3": {"300 K": 7e+20, "600 K": 1e+21, "900 K": 1e+21}, "seebeck_coefficient_at_that_power_factor_microvolt_per_K": {"300 K": 19, "600 K": 34, "900 K": 50}, "overlap_of_these_bands_eV": 0.58}, "ground_state": {"method": "r²SCAN", "program": "our DFT code", "energy_above_hull_meV_per_atom": 0, "magnetic_order_without_4f_moments": "none"}, "notes_on_the_results": {"notes": ["The undoped crystal's own electrons and holes change the coefficient by 10 μV/K or more up to 10²⁰ per cm³ at 300 K, up to 10²⁰ at 600 K and up to 10²⁰ at 900 K, and the second set's often at heavier doping and lower temperature too. Those values, of which some even have their sign reversed, hang on the overlap, and on giving electrons and holes the same relaxation time. r²SCAN can close a real gap. In our DFT code and without spin–orbit coupling, HSE06 gives these bands no gap.", "The bands have an overlap of 0.58 eV, against an overlap of 0.08 eV without spin–orbit coupling. A narrow gap or an overlap can change much with the method, and these results with it. The 4f electrons of Pr are held in the core. That leaves out their moments, which would scatter the carriers, and their levels, which may lie in the gap and trap them.", "Within 0.3 eV of their top, the valence bands have maxima at Γ (one valley) and at Γ (one valley, 0.19 eV lower).", "If the real crystal has a gap, even HSE06 may leave it too narrow or closed, since the structure was relaxed without one, which can move the bonds that set it.", "The undoped values hang on the overlap, and the coefficient above all on the assumption that electrons and holes have the same relaxation time. At 300, 600 and 900 K the two sets disagree even in its sign, so the bands alone don't settle it.", "The highest power factor is sought among the dopings of 10¹⁷ to 10²¹ per cm³ that give the coefficient the carriers' own sign, and leave the Fermi level within 0.5 eV of the overlap. At 600 and 900 K it is still rising at one of those limits. At 300, 600 and 900 K its coefficient is under 100 μV/K in size, so the carriers' own conduction of heat would leave a poor thermoelectric.", "The remaining notes are on the crystal's structure and ground state.", "The ground state's bands, in r²SCAN, touch or overlap only slightly, and that functional can close a real gap."]}, "run_times": {"this_property": ["VASP, r²SCAN single point, 3 runs (6 atoms): from 45 s (36 k-points, light settings) to 2.6 min (450 k-points) on 4 vCPUs (AMD EPYC), summing to 5.0 min.", "VASP, r²SCAN single point with band energies (6 atoms, 450 k-points, bands at 487 k-points): 4.8 min on 16 vCPUs (AMD EPYC).", "VASP, r²SCAN+SOC single point with band energies, 4 runs (6 atoms, 450 k-points): from 12 min (bands at 40 k-points) to 28 min (bands at 252 k-points) on 16 vCPUs (AMD EPYC), summing to 89 min.", "BoltzTraP2, band interpolation and Boltzmann transport (6 atoms, 5 bands, 682 irreducible k-points): 38 s on 4 vCPUs (AMD EPYC).", "BoltzTraP2, band interpolation and search for valleys (6 atoms, 5 bands, 682 irreducible k-points): 35 s on 4 vCPUs (AMD EPYC).", "Together these used 25 vCPU-hours."]}}